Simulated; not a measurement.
{"formula": "Li8P2Se", "space_group": "Immm", "property": "spin–orbit splittings at the band edges", "method": {"name": "r²SCAN with spin–orbit coupling", "program": "dft", "known_error": "In our tests on 11 semiconductors with no atom heavier than tellurium, r²SCAN's split-off energies were typically 5% under the measured ones (in Carrier and Wei, arXiv:cond-mat/0403409), while its gaps are usually too narrow, and its spin splittings have had only one test against measurement (Sakano et al., arXiv:1205.3005)."}, "notes": ["The bands, and so the gap, were made self-consistent with spin–orbit coupling, with no atom moved.", "The crystal has an inversion, which with time reversal keeps every level twofold, so no band's spins are split.", "Coordinates of k are in the reciprocal axes of the conventional cell.", "The remaining notes are on the crystal's structure and ground state.", "The gap in r²SCAN is typically 20 to 30% too narrow, by our tests."], "values": {"r²SCAN_gap_without_the_coupling_eV": 1.93, "r²SCAN_gap_with_the_coupling_eV": 1.93, "valence_top_at": "zone-boundary point k = (0, 0, 1)", "conduction_bottom_at": "zone-boundary point k = (0.5, 0, 0.5)", "valence_spin_splitting_meV": 0, "valence_spin_splitting_coefficient_α_eV_Å": 0, "conduction_spin_splitting_meV": 0, "conduction_spin_splitting_coefficient_α_eV_Å": 0}, "structure": {"cell": {"a": 4.191, "b": 5.978, "c": 12.7}, "sites": [["Li", "4g", 0, 0.2864, 0], ["Li", "4i", 0, 0, 0.1815], ["Li", "8l", 0, 0.2313, 0.3421], ["P", "4j", 0.5, 0, 0.323], ["Se", "2b", 0, 0.5, 0.5]], "relaxed_in": "r²SCAN", "starting_structure": "a calculated one from the Alexandria database"}, "ground_state": {"method": "r²SCAN", "program": "dft", "energy_above_hull_meV_per_atom": 39, "magnetic_order": "none"}, "notes_on_the_results": {"notes": ["Without the coupling, neither edge is a threefold level that lies clear of the other bands, so no split-off energy is given."]}, "run_times": {"this_property": ["r²SCAN+SOC single point with band energies (11 atoms, 64 k-points, with a search for the band edges over many further k-points): 7 s on 16 vCPUs (Intel Xeon)."]}}